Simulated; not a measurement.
{"formula": "Tl2USnSe4", "space_group": "P2/m", "property": "band gap", "method": {"name": "HSE06, without phonons or spin–orbit coupling", "program": "dft", "known_error": "We have no test on such magnets, and in our tests on four magnetic dioxides of actinides HSE06 missed the measured gap by 0.3 eV on average."}, "notes": ["The least direct gap is taken within one spin.", "Spin–orbit coupling, which is left out, may narrow this gap.", "In our tests on 202 insulators with thallium, it took 0.15 eV off the gap in the median, and up to 1.0.", "HSE06 with spin–orbit coupling isn't set up here for magnets.", "Coordinates of k are in the reciprocal axes of the conventional cell.", "The remaining notes are on the crystal's structure and ground state.", "A partly filled 5f shell has several states in r²SCAN, and a calculation can end in one that is up to 0.1 eV per atom above the lowest, with another gap and another ranking of the magnetic orders.", "The ground state's moments on uranium are the spins alone, without the orbital moments that spin–orbit coupling brings. The real moments on uranium, and their order, may be quite different, or they may vanish.", "r²SCAN puts the filled 5f levels of uranium too high and the empty ones too low, so the real gap may be much wider than r²SCAN's.", "r²SCAN+rVV10 can choose the wrong magnetic order, or give one to a crystal that really has none."], "caution": "The crystal's structure or ground state is in some doubt; see the notes after the results.", "structure": {"cell": {"a": 7.418, "b": 4.252, "c": 7.866, "beta": 107.58}, "sites": [["Tl", "1a", 0, 0, 0], ["Tl", "1e", 0.5, 0.5, 0], ["U", "1f", 0, 0.5, 0.5], ["Sn", "1g", 0.5, 0, 0.5], ["Se", "2m", 0.2255, 0, 0.7075], ["Se", "2n", 0.2455, 0.5, 0.2911]], "relaxed_in": "r²SCAN+rVV10", "starting_structure": "a calculated one from the Alexandria database"}, "values": {"band_gap_eV": 1.07, "gap_type": "between opposite spins", "valence_top_at": "zone-boundary point k = (0.5, 0, −0.5)", "conduction_bottom_at": "zone-boundary point k = (0.5, 0.5, −0.5)", "least_direct_gap_eV": 1.26, "least_direct_gap_at": "zone-boundary point k = (0.5, 0, −0.5)", "band_gap_with_spin_orbit_eV": null}, "ground_state": {"method": "r²SCAN+rVV10", "program": "dft", "energy_above_hull_meV_per_atom": 8, "band_gap_eV": 0.4, "magnetic_order": "ferromagnetic", "kind_of_order_is_decided_in_this_method": false}, "notes_on_the_results": {"notes": ["The valence top is in the minority spin, and the conduction bottom in the other.", "The remaining notes are on the crystal's structure and ground state.", "The magnetic order is undecided, since the states that were compared may fill their orbitals differently."]}, "run_times": {"this_property": ["HSE06 single point with band energies, 2 runs (8 atoms, 45 k-points, bands at 9 k-points, spin-polarised): 4.5 to 25 min each on 16 vCPUs (Intel Xeon).", "PBEsol+U single point, 2 runs (8 atoms, 12 k-points, spin-polarised): 7 to 35 s each on 4 vCPUs (Intel Xeon).", "PBEsol+U search for the lowest filling of the orbitals (8 atoms, 12 k-points, spin-polarised, light settings): 1.8 min on 4 vCPUs (Intel Xeon).", "Together these used 8.1 vCPU-hours."]}}